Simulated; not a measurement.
{"formula": "CaLa2Mg", "space_group": "P4/mmm", "property": "plasma frequency and Fermi velocity", "method": {"name": "r²SCAN", "program": "The DFT code and BoltzTraP2 26.3.1", "known_error": "In our tests on 28 metals, its plasma frequencies missed the measured ones by 13% in the median and were mostly too high, most of all in the magnets Fe and FeSn, at 1.7 and 2.6 times the measured."}, "notes": ["BoltzTraP2 interpolated the bands from 841 irreducible k-points. The sums over the Fermi surface are at 300 K, without spin–orbit coupling, averaged over magnetic domains. The plasma frequency is Drude's, unscreened. All electrons are taken to have one mean free path λ, which isn't calculated. Correlations that make electrons heavier are left out.", "These are the figures of the magnetic order that is given, and can change much with that order."], "caution": "The crystal's structure or ground state is in some doubt; see the notes after the results.", "structure": {"cell": {"a": 4.047, "c": 8.833}, "sites": [["Ca", "1a", 0, 0, 0], ["La", "2h", 0.5, 0.5, 0.2889], ["Mg", "1b", 0, 0, 0.5]], "relaxed_in": "r²SCAN", "starting_structure": "a calculated one from the Alexandria database"}, "values": {"plasma_frequency_eV": 2.23, "rms_fermi_velocity_1e5_m_per_s": 2.65, "resistivity_times_mean_free_path_1e-16_ohm_m2": 28.6, "lowest_plasma_frequency_eV": 1.81, "highest_plasma_frequency_eV": 2.41, "resistivity_times_mean_free_path_along_best_axis_1e-16_ohm_m2": 25.8, "resistivity_times_mean_free_path_along_worst_axis_1e-16_ohm_m2": 36.6}, "ground_state": {"method": "r²SCAN", "program": "dft", "energy_above_hull_meV_per_atom": 46, "magnetic_order": "antiferromagnetic"}, "notes_on_the_results": {"notes": ["The plasma frequency is 2.41 eV in the ab plane and 1.81 along c, with a root mean square of 2.23. On their own k-mesh, these sums have 0.97 states per eV and atom at the Fermi level.", "The resistivity times λ is 25.8 × 10⁻¹⁶ Ω m² in the ab plane and 36.6 along c, with a harmonic mean of 28.6.", "The remaining notes are on the crystal's structure and ground state.", "Only some starts reach its moments, and DFT often gives such a metal moments that the real one lacks, so this one's may not be real."]}, "run_times": {"this_property": ["r²SCAN single point with band energies, 7 runs (8 atoms, 800 k-points, spin-polarised): from 33 s (bands at 138 k-points) to 1.9 min (bands at 320 k-points) on 16 vCPUs, summing to 10 min.", "BoltzTraP2, band interpolation and Boltzmann transport, 4 runs (8 atoms, 16 bands): from 3 s (56 irreducible k-points) to 7 s (841 irreducible k-points) on 4 vCPUs (AMD EPYC), summing to 18 s.", "Together these used 2.8 vCPU-hours."]}}